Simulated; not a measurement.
{"formula": "Ba3ThZr2O9", "space_group": "P-3m1", "property": "relaxed structure and formation energy", "method": {"name": "r²SCAN", "program": "our DFT code", "known_error": "On oxides and halides in our tests, it missed measured formation enthalpies by 0.07 eV per atom and volumes by 1% on average. Its competing phases and elements may have used any of our builds. Put on one zero, their energies agreed within 0.13 meV per atom in nine of ten, but about one magnetic run in fifty ended in another state."}, "notes": ["A learned potential took the relaxation's first steps, and DFT finished it. No distortion of lower symmetry was looked for, except any that an order of spins or orbitals brings, so the crystal may be unstable against one.", "The values with spin–orbit coupling rest on a further run, with no atom moved. All the others leave it out. In our tests on ThN and ThTe, the coupling raised the formation energy by 0.01 eV per atom in our DFT code, but by 0.06 and 0.03 in VASP.", "The hull is built from a list of measured and predicted phases of these elements, in the same method. Most of those were relaxed by a learned potential and then loosely by DFT, which in a few left the potential's cell as it was.", "In our tests the cohesive energies of 22 transition metals missed by 0.4 eV per atom on average, and a compound carries its elements' errors in proportion.", "In our tests the cohesive energies of Th to Cm missed by up to 1 eV per atom.", "A label such as Ba1 counts that element's sites, in the structure's order.", "The formation energy is relative to bcc Ba, fcc Th, ω-Zr (lower in r²SCAN than its usual form) and O₂ molecules.", "Our list of phases has no other structure of this formula, so none was compared.", "Thorium has no stable isotope, so this crystal is radioactive.", "The gap in r²SCAN is typically 20 to 30% too narrow, by our tests.", "With spin–orbit coupling a gap in r²SCAN is usually too narrow, so it needn't be nearer the real one than the gap without."], "values": {"formation_energy_eV_per_atom": -3.569, "energy_above_hull_meV_per_atom": 48, "cohesive_energy_eV_per_atom": 6.84, "band_gap_eV": 4.02, "gap_is_direct": false, "least_direct_gap_eV": 4.19, "density_g_per_cm3": 6.63, "volume_Å3_per_atom": 16.19, "magnetic_order": "none", "formation_energy_with_spin_orbit_eV_per_atom": -3.57, "band_gap_with_spin_orbit_eV": 3.83, "least_direct_gap_with_spin_orbit_eV": 3.97, "dimensions_of_bonding": 3, "is_polar": false, "nearest_neighbours_Å": {"Zr–O": 2.08, "Th–O": 2.28, "Ba–O": 2.96}, "neighbours": {"Ba1": "12 O (6 at 3.02 and 6 at 3.05 Å) [BaO₁₂ cuboctahedron]", "Ba2": "12 O (3 at 2.96, 6 at 3.05 and 3 at 3.24 Å) [BaO₁₂ cuboctahedron]", "Th": "6 O at 2.28 Å [ThO₆ octahedron]", "Zr": "6 O (3 at 2.08 and 3 at 2.13 Å) [ZrO₆ octahedron]", "O1": "2 Zr at 2.13 Å (180° apart) and 4 Ba (2 at 2.96 and 2 at 3.05 Å)", "O2": "1 Zr at 2.08 Å, 1 Th at 2.28 Å and 4 Ba (1 at 3.02, 2 at 3.05 and 1 at 3.24 Å)"}, "shortest_distances_of_other_pairs_Å": {"Ba–Zr": 3.59, "Ba–Th": 3.78}, "lowest_mixture_of_other_formulas": [{"formula": "Ba3Zr2O7", "space_group": "I4/mmm", "share_of_atoms": 0.8, "formation_energy_eV_per_atom": -3.473, "structure_is_from": "the Materials Project"}, {"formula": "ThO2", "space_group": "Fm-3m", "share_of_atoms": 0.2, "formation_energy_eV_per_atom": -4.194, "structure_is_from": "the Materials Project"}], "energy_above_that_mixture_meV_per_atom": 48}, "structure": {"cell": {"a": 6.094, "c": 7.552}, "sites": [["Ba", "1a", 0, 0, 0], ["Ba", "2d", "1/3", "2/3", 0.3153], ["Th", "1b", 0, 0, 0.5], ["Zr", "2d", "1/3", "2/3", 0.8403], ["O", "3e", 0.5, 0, 0], ["O", "6i", 0.1727, 0.8273, 0.6814]], "relaxed_in": "r²SCAN", "before_relaxation": {"source": "a calculated one from the Alexandria database", "space_group": "P-3m1", "cell": {"a": 6.157, "c": 7.621}, "sites": [["Ba", "1a", 0, 0, 0], ["Ba", "2d", "1/3", "2/3", 0.315], ["Th", "1b", 0, 0, 0.5], ["Zr", "2d", "1/3", "2/3", 0.8393], ["O", "3e", 0.5, 0, 0], ["O", "6i", 0.1721, 0.8279, 0.6801]]}}, "notes_on_the_results": {"notes": ["Through its 12 O, Ba1 shares faces with 6 Ba, 2 Th and 6 Zr, and corners with 12 Ba. Through its 12 O, Ba2 shares faces with 6 Ba, 3 Th and 5 Zr, and corners with 12 Ba. Through its 6 O, Th shares faces with 8 Ba, and corners with 6 Zr. Through its 6 O, Zr shares faces with 8 Ba, and corners with 3 Th and 3 Zr (Zr–O–Zr 180°).", "No moments survive from a start with parallel spins.", "The band gap is indirect, from K to Γ. The least direct gap lies at Γ."]}, "run_times": {"relaxation_and_ground_state": ["The learned potential PET-MAD, first guess at the structure, which DFT may not use (15 atoms): 10 s on 4 vCPUs (AMD EPYC).", "Our DFT code, r²SCAN single point, 3 runs (15 atoms): from 8 s (36 k-points) to 28 s (144 k-points) on 4 vCPUs (Intel Xeon), summing to 51 s.", "Our DFT code, r²SCAN relaxation (15 atoms, 36 k-points, 6 steps): 18 s on 4 vCPUs (Intel Xeon).", "Our DFT code, r²SCAN single point with band energies, 2 runs (15 atoms, 36 k-points): 11 s (bands at 13 k-points) and 19 s (bands at 39 k-points) on 4 vCPUs (Intel Xeon).", "Our DFT code, r²SCAN+SOC single point with band energies, 2 runs (15 atoms, 36 k-points): 18 s (with a search for the band edges over many further k-points) and 21 s (bands at 8 k-points) on 16 vCPUs (Intel Xeon).", "Together these used 18 vCPU-minutes."]}}